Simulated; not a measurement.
{"formula": "Y2Ni3RhP4", "space_group": "P-4m2", "property": "electric field gradients and quadrupole couplings", "method": {"name": "r²SCAN", "program": "our DFT code", "known_error": "In our tests on 74 crystals, none a known magnet or with a U, 83 quadrupole couplings lay typically 10% from the measured ones, but small ones can be far off, and in four salts with nearly degenerate d orbitals Fe's Mössbauer splittings were mostly 1.6 to 3 times too large."}, "notes": ["The gradients are for atoms at rest. Vzz is the tensor's principal value of largest size. A coupling is the size of eQVzz/h, for the isotope's tabulated quadrupole moment Q (Stone, IAEA, INDC(NDS)-0833, 2021). A site's number counts its element's sites in the structure's order.", "The gradients are those of the magnetic state, whose order, uneven filling of the orbitals or slight distortion can give a site a gradient or an asymmetry that the structure's symmetry forbids. Where it makes a site's atoms differ, the largest is given. An NQR line leaves out the hyperfine field of that order, which would split it."], "caution": "Some of these results are doubtful; see the notes after them.", "values": {"sites": {"Y": {"Vzz_1e21_V_per_m2": 0.8, "asymmetry": 0.98}, "Ni1": {"Vzz_1e21_V_per_m2": 1.44, "asymmetry": 0.0, "Vzz_axis": "along c", "isotope": "61Ni", "quadrupole_coupling_size_MHz": 5.63, "highest_NQR_line_MHz": 2.81}, "Ni2": {"Vzz_1e21_V_per_m2": -1.0, "asymmetry": 0.51, "Vzz_axis": "at right angles to c", "isotope": "61Ni", "quadrupole_coupling_size_MHz": 3.91, "highest_NQR_line_MHz": 2.04}, "Rh": {"Vzz_1e21_V_per_m2": -3.42, "asymmetry": 0.0}, "P1": {"Vzz_1e21_V_per_m2": -4.9, "asymmetry": 0.0}, "P2": {"Vzz_1e21_V_per_m2": -4.75, "asymmetry": 0.0}, "P3": {"Vzz_1e21_V_per_m2": 0.69, "asymmetry": 0.14}}}, "structure": {"cell": {"a": 4.002, "c": 9.126}, "sites": [["Y", "2g", 0, 0.5, 0.2592], ["Ni", "1a", 0, 0, 0], ["Ni", "2g", 0, 0.5, 0.6144], ["Rh", "1b", 0.5, 0.5, 0], ["P", "1c", 0.5, 0.5, 0.5], ["P", "1d", 0, 0, 0.5], ["P", "2g", 0, 0.5, 0.8614]], "relaxed_in": "r²SCAN", "starting_structure": "a calculated one from the Alexandria database"}, "ground_state": {"method": "r²SCAN", "program": "our DFT code", "energy_above_hull_meV_per_atom": 56, "magnetic_order": "ferromagnetic", "kind_of_order_is_decided_in_this_method": false}, "notes_on_the_results": {"notes": ["By Löwdin's projections, Ni1's d orbitals hold 8.89 electrons, and dxy + dx²−y² − (dxz + dyz)/2 − dz² is +0.03, with z along the axis of Vzz; Ni2's d orbitals hold 8.85 electrons, and dxy + dx²−y² − (dxz + dyz)/2 − dz² is −0.02, with z along the axis of Vzz. These counts move charge from anions to cations, so they compare only between sites with like neighbours, and to about 0.03 electron. A positive imbalance makes Vzz more positive, but uneven p orbitals, which aren't counted, often outweigh it.", "The gradient at Ni1 and Ni2 is less sure than the known error says. In our repeats of gradients over 0.3 × 10²¹ V/m² that passed our other checks, our DFT code's and VASP's sizes differed by over a quarter at 17 of 48 sites of Ni and 12 of 44 of Ir, against 4% of all others.", "At Y, Rh, P1, P2 and P3, a coarser mesh of k-points may change the gradient by up to a quarter, or by 0.04 × 10²¹ V/m² where it is small.", "Where the asymmetry is near 1, Vzz's sign and axis say little.", "The remaining notes are on the crystal's structure and ground state.", "The magnetic order is undecided, since the lowest states are too close to rank with confidence. DFT often gives a metal weak moments that the real one lacks, so this one's may not be real."]}, "run_times": {"this_property": ["Our DFT code, r²SCAN single point with electric field gradients, 2 runs (10 atoms, spin-polarised): 72 s (1,210 k-points) and 2.2 min (2,700 k-points) on 16 vCPUs (AMD EPYC).", "Our DFT code, r²SCAN single point (10 atoms, 576 k-points, spin-polarised): 2.7 min on 4 vCPUs (AMD EPYC).", "Together these used 65 vCPU-minutes."]}}